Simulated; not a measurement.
{"material": "GaN with Zn on 33.3% of the cation sites and Ta on 16.7% of the cation sites, stress-free", "series": ["GaN with 16 X on cation sites and 8 Ta on cation sites, in a cell of 48 formula units, stress-free: the element X changes", "GaN with 16 Zn on cation sites and 8 X on cation sites, in a cell of 48 formula units, stress-free: the element X changes", "GaN with 2n Zn on cation sites and n Ta on cation sites, in a cell of 48 formula units, stress-free: the number n changes"], "method": "Plane-wave PAW DFT in our DFT code, with static nuclei, in a neutral periodic cell of 48 formula units, Ga24Zn16Ta8N48. Structures were searched with the learned potential PET-MAD, which also proposed the steps, and relaxed on r²SCAN+rVV10's forces at the k-point (¼, ¼, ¼). Values in r²SCAN, PBEsol and LDA are each relaxed again in that functional, on its own lattice, and HSE06's are single points on the r²SCAN+rVV10 structures. Energies, gaps and charges are taken on four k-points that include Γ, after a search for lower electronic states, which also tries spin in the main method, and in the others if the gap is narrow. A gap is between the last filled and the first empty level there, a defect's included. The smooth cutoff is centred at 570 eV, or 510 eV in HSE06. The cell's size and c/a are free, and it keeps its hexagonal or cubic shape. The cations are in one fixed quasi-random arrangement. Coordinations are Hoppe's effective ones, with their weighted bond lengths. The layered structure is the wurtzite's own cell, relaxed with each column's mean buckling held at zero, so it needn't be a minimum. Rock salt and zinc blende have a quasi-random arrangement of their own. Two cells' levels are lined up by the mean electrostatic potential at their N atoms. There is no vibrational, surface or interface energy.", "known_errors": ["The checks against measurements give mean differences, for r²SCAN+rVV10 unless another method is named. Our marks were set beforehand. A value's is in brackets, and changes between compositions or stresses have to be within 50% of their size, with 80% going the right way.", "The lattice constant a, against AlScN and GaScN films: 0.8% off on 13 values (mark 1%); the changes are 31% off; 9 of 9 go the right way. This met our marks.", "The ratio c/a, against AlScN, AlBN, GaScN and ZnMgO films: 0.9% off on 20 values (mark 1.5%); the changes are 33% off; 12 of 12 go the right way. This met our marks.", "The HSE06 gap, against AlScN, AlBN, AlYN and ZnMgO films: 12% off on 13 values (mark 10%); the changes are 39% off; 7 of 8 go the right way. This missed our marks.", "The dopant's share past which rock salt is lower than wurtzite, against where it first appears in films: 33% off on 4 values (mark 25%). This missed our marks. It's 49% against 35 to 40% in AlScN, 37% against 58% in ZnMgO, and 19% against 30% in AlCrN.", "Other dopants weren't checked, nor the effects of vacancies or strain.", "VASP's r²SCAN+rVV10 differs by 1% on 7 energies (of 339 meV per formula unit on average).", "In undoped crystals, on 33 energies (of 350 meV per formula unit on average), the differences from the RPA are 3% for r²SCAN+rVV10, 5% for r²SCAN, 9% for PBEsol, 6% for LDA and 4% for HSE06.", "A doped cell's stress-free phases are searched twice, the second time harder. So a lower form may remain.", "Another quasi-random arrangement of the dopants changed 36 energies between phases by 5% on average, and 27 meV per formula unit at most."], "energy_over_the_wurtzite_phase_meV_per_formula_unit": {"layered hexagonal (held flat)": {"r²SCAN+rVV10": 209.5, "r²SCAN": 219.1, "PBEsol": 195.5, "LDA": 200.9, "HSE06": 212.1, "methods_agree_on_the_sign": "yes"}, "rock salt": {"r²SCAN+rVV10": 459.3, "r²SCAN": 514.8, "PBEsol": 447.0, "LDA": 454.5, "HSE06": 505.4, "methods_agree_on_the_sign": "yes"}, "zinc blende": {"r²SCAN+rVV10": 34.7, "r²SCAN": 34.8, "PBEsol": 30.2, "LDA": 30.8, "HSE06": 42.4, "methods_agree_on_the_sign": "yes"}}, "lowest_of_these": {"r²SCAN+rVV10": "wurtzite", "r²SCAN": "wurtzite", "PBEsol": "wurtzite", "LDA": "wurtzite", "HSE06": "wurtzite"}, "changes": {"from": "GaN, stress-free", "the layered hexagonal (held flat) phase's energy over the wurtzite phase's, in meV per formula unit": {"r²SCAN+rVV10": -280.7, "r²SCAN": -276.3, "PBEsol": -272.6, "LDA": -286.1, "HSE06": -277.6, "methods_agree_on_the_sign": "yes"}, "the rock salt phase's energy over the wurtzite phase's, in meV per formula unit": {"r²SCAN+rVV10": -432.0, "r²SCAN": -432.3, "PBEsol": -413.5, "LDA": -426.1, "HSE06": -449.7, "methods_agree_on_the_sign": "yes"}, "the zinc blende phase's energy over the wurtzite phase's, in meV per formula unit": {"r²SCAN+rVV10": 21.0, "r²SCAN": 20.8, "PBEsol": 18.6, "LDA": 20.0, "HSE06": 23.5, "methods_agree_on_the_sign": "yes"}, "the wurtzite phase's gap, in eV": {"r²SCAN+rVV10": -1.17, "r²SCAN": -1.14, "PBEsol": -1.04, "LDA": -1.13, "HSE06": -1.19, "methods_agree_on_the_sign": "yes"}, "the wurtzite phase's last filled and first empty levels, in eV": {"HSE06": [1.2, 0.0]}}, "phases": {"wurtzite": {"search": "PET-MAD relaxed 51 starts, of which 51 kept this phase, and r²SCAN+rVV10 refined 2.", "r²SCAN+rVV10": {"a_A": 3.259, "c_A": 5.206, "c_over_a": 1.598, "mean_u": 0.3813, "least_and_most_buckling_of_a_column_A": [0.51, 0.73], "volume_per_cation_site_A3": 23.94, "by_element": {"Ga": {"coordination": 3.9, "bond_A": 1.946, "bader_charge_e": 1.66}, "Ta": {"coordination": 3.9, "bond_A": 1.948, "bader_charge_e": 2.49}, "Zn": {"coordination": 3.8, "bond_A": 2.018, "bader_charge_e": 1.12}, "N": {"coordination": 3.9, "bond_A": 1.972, "bader_charge_e": -1.62}}}, "r²SCAN": {"a_A": 3.267, "c_A": 5.224}, "PBEsol": {"a_A": 3.26, "c_A": 5.21}, "LDA": {"a_A": 3.228, "c_A": 5.158}, "gap_eV": {"r²SCAN+rVV10": 1.2, "r²SCAN": 1.22, "PBEsol": 0.85, "LDA": 1.0, "HSE06": 2.07}}, "layered hexagonal (held flat)": {"r²SCAN+rVV10": {"a_A": 3.381, "c_A": 4.674, "c_over_a": 1.382, "mean_u": 0.5, "least_and_most_buckling_of_a_column_A": [0.0, 0.0], "volume_per_cation_site_A3": 23.13, "by_element": {"Ga": {"coordination": 3.9, "bond_A": 1.969, "bader_charge_e": 1.69}, "Ta": {"coordination": 4.3, "bond_A": 1.992, "bader_charge_e": 2.55}, "Zn": {"coordination": 3.5, "bond_A": 2.019, "bader_charge_e": 1.13}, "N": {"coordination": 3.8, "bond_A": 1.991, "bader_charge_e": -1.65}}}, "r²SCAN": {"a_A": 3.384, "c_A": 4.707}, "PBEsol": {"a_A": 3.379, "c_A": 4.694}, "LDA": {"a_A": 3.349, "c_A": 4.645}, "gap_eV": {"r²SCAN+rVV10": 1.92, "r²SCAN": 1.97, "PBEsol": 1.6, "LDA": 1.55, "HSE06": 2.7}, "last_filled_and_first_empty_levels'_shifts_from_the_wurtzite_phase_eV": {"HSE06": [-0.72, -0.09]}}, "rock salt": {"search": "PET-MAD relaxed 51 starts, of which 51 kept this phase, and r²SCAN+rVV10 refined 2.", "r²SCAN+rVV10": {"a_A": 4.302, "volume_per_cation_site_A3": 19.91, "by_element": {"Ga": {"coordination": 5.6, "bond_A": 2.102, "bader_charge_e": 1.73}, "Ta": {"coordination": 5.5, "bond_A": 2.081, "bader_charge_e": 2.63}, "Zn": {"coordination": 5.7, "bond_A": 2.195, "bader_charge_e": 1.19}, "N": {"coordination": 5.6, "bond_A": 2.128, "bader_charge_e": -1.7}}}, "r²SCAN": {"a_A": 4.316}, "PBEsol": {"a_A": 4.306}, "LDA": {"a_A": 4.266}, "gap_eV": {"r²SCAN+rVV10": 1.64, "r²SCAN": 1.72, "PBEsol": 1.34, "LDA": 1.27, "HSE06": 2.4}, "last_filled_and_first_empty_levels'_shifts_from_the_wurtzite_phase_eV": {"HSE06": [-0.64, -0.31]}}, "zinc blende": {"search": "PET-MAD relaxed 51 starts, of which 51 kept this phase, and r²SCAN+rVV10 refined 2.", "r²SCAN+rVV10": {"a_A": 4.579, "volume_per_cation_site_A3": 24.0, "by_element": {"Ga": {"coordination": 3.8, "bond_A": 1.944, "bader_charge_e": 1.65}, "Ta": {"coordination": 3.9, "bond_A": 1.941, "bader_charge_e": 2.46}, "Zn": {"coordination": 3.8, "bond_A": 2.021, "bader_charge_e": 1.11}, "N": {"coordination": 3.8, "bond_A": 1.97, "bader_charge_e": -1.6}}}, "r²SCAN": {"a_A": 4.591}, "PBEsol": {"a_A": 4.581}, "LDA": {"a_A": 4.536}, "gap_eV": {"r²SCAN+rVV10": 1.01, "r²SCAN": 1.06, "PBEsol": 0.75, "LDA": 0.7, "HSE06": 1.74}, "last_filled_and_first_empty_levels'_shifts_from_the_wurtzite_phase_eV": {"HSE06": [-0.21, -0.53]}}}, "r²SCAN+rVV10_structure_of_the_wurtzite_phase": {"cell_A": [[9.776, 0.0, 0.0], [0.0, 11.289, 0.0], [0.0, 0.0, 10.413]], "fractional_positions": {"Ga": "0.9904 0.0020 0.9952; 0.1664 0.2548 0.9950; 0.9922 0.0006 0.5027; 0.1696 0.2569 0.4996; 0.9948 0.1719 0.7562; 0.1602 0.4213 0.7587; 0.9978 0.6596 0.2424; 0.9976 0.4914 0.5019; 0.9798 0.6548 0.7593; 0.3337 0.1642 0.2556; 0.4998 0.4172 0.2534; 0.4992 0.2543 0.4986; 0.4959 0.9231 0.2567; 0.5143 0.9146 0.7593; 0.8300 0.2545 0.9861; 0.6642 0.9965 0.5038; 0.8314 0.2547 0.5052; 0.6705 0.1620 0.7573; 0.8291 0.4171 0.7524; 0.6654 0.4968 0.9920; 0.8340 0.9162 0.2530; 0.6685 0.4951 0.5044; 0.8299 0.7502 0.5035; 0.6737 0.6613 0.7576", "Ta": "0.0037 0.1682 0.2468; 0.1647 0.7487 0.4883; 0.1624 0.9189 0.7495; 0.3344 0.1700 0.7475; 0.3324 0.6666 0.2391; 0.3385 0.6630 0.7558; 0.6652 0.1667 0.2441; 0.6709 0.6655 0.2427", "Zn": "0.1614 0.4218 0.2530; 0.9991 0.5007 0.0014; 0.1595 0.7497 0.9947; 0.1716 0.9210 0.2453; 0.3417 0.0005 0.0045; 0.5052 0.2547 0.9936; 0.3395 0.0026 0.4939; 0.5068 0.4187 0.7602; 0.3319 0.4915 0.9968; 0.5109 0.7541 0.9880; 0.3338 0.4882 0.5023; 0.5095 0.7539 0.5025; 0.6672 0.9978 0.9939; 0.8381 0.4246 0.2537; 0.8385 0.7504 0.9915; 0.8247 0.9114 0.7611", "N": "0.9950 0.0046 0.1921; 0.1695 0.2415 0.1861; 0.9995 0.1656 0.4367; 0.1596 0.4147 0.4452; 0.0070 0.0097 0.6883; 0.1638 0.2506 0.6899; 0.9999 0.1690 0.9431; 0.1637 0.4109 0.9386; 0.9990 0.5036 0.1922; 0.1633 0.7474 0.1991; 0.9975 0.6659 0.4420; 0.1559 0.9141 0.4522; 0.9972 0.4965 0.6886; 0.1700 0.7488 0.6815; 0.0027 0.6655 0.9338; 0.1583 0.9266 0.9297; 0.3388 0.0047 0.1965; 0.4985 0.2496 0.2003; 0.3318 0.1747 0.4432; 0.5079 0.4150 0.4391; 0.3317 0.9998 0.6972; 0.5035 0.2430 0.6863; 0.3279 0.1718 0.9280; 0.5031 0.4194 0.9474; 0.3393 0.5027 0.1984; 0.5028 0.7547 0.1966; 0.3310 0.6701 0.4284; 0.5060 0.9183 0.4396; 0.3257 0.5026 0.6959; 0.5044 0.7468 0.6952; 0.3330 0.6682 0.9356; 0.4992 0.9186 0.9368; 0.6670 0.0011 0.2030; 0.8352 0.2453 0.1864; 0.6698 0.1670 0.4345; 0.8320 0.4134 0.4459; 0.6637 0.0029 0.6865; 0.8328 0.2480 0.6898; 0.6722 0.1679 0.9408; 0.8287 0.4143 0.9366; 0.6616 0.5019 0.1898; 0.8362 0.7526 0.2015; 0.6747 0.6600 0.4299; 0.8328 0.9167 0.4418; 0.6715 0.5021 0.6870; 0.8322 0.7451 0.6854; 0.6716 0.6595 0.9418; 0.8375 0.9188 0.9481"}}, "run_times": ["one phase's search with PET-MAD, and its r²SCAN+rVV10 relaxations in our DFT code, 6 runs (96 atoms): 136 to 353 s each on 8 vCPUs (AMD EPYC, Intel Xeon).", "one route's r²SCAN+rVV10 relaxations and elastic bands in our DFT code, with starts and steps from PET-MAD (96 atoms): 3,646 s on 8 vCPUs (Intel Xeon).", "r²SCAN+rVV10 single points in our DFT code, with a search for lower electronic states and Bader charges (96 atoms): 969 s on 8 vCPUs (Intel Xeon).", "the phases, bands and saddle relaxed again in r²SCAN, in our DFT code, with steps from PET-MAD (96 atoms): 1,075 s on 8 vCPUs (Intel Xeon).", "r²SCAN single points in our DFT code, with a search for lower electronic states (96 atoms): 520 s on 8 vCPUs (AMD EPYC).", "the phases, bands and saddle relaxed again in PBEsol, in our DFT code, with steps from PET-MAD (96 atoms): 542 s on 8 vCPUs (AMD EPYC).", "PBEsol single points in our DFT code, with a search for lower electronic states (96 atoms): 143 s on 8 vCPUs (AMD EPYC).", "the phases, bands and saddle relaxed again in LDA, in our DFT code, with steps from PET-MAD (96 atoms): 1,318 s on 8 vCPUs (Intel Xeon).", "LDA single points in our DFT code, with a search for lower electronic states (96 atoms): 108 s on 8 vCPUs (Intel Xeon).", "HSE06 single points in our DFT code, with a search for lower electronic states (96 atoms): 9,794 s on 16 vCPUs (Intel Xeon)."]}